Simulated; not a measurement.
{"material": "amorphous ZrSiO₄", "defect": "B in place of Si", "method": "These results are calculated by density functional theory, in the hybrid HSE06 unless a key names another functional. The film is modelled by 6 periodic cells, with no surface, which were chosen from 8 for a low energy, a wide gap and few dangling bonds. First the learned potential PET-MAD-S 1.6 quenched them from the melt at about 70 K/ps, with springs to keep hot anions from pairing. r²SCAN then aged each by keeping whichever of over 100 local disturbances lowered it, and r²SCAN+rVV10 relaxed it to zero stress. Plain r²SCAN then relaxed its atoms once more. Each site is a random Si atom of a cell. The film only relaxes about the defect, and isn't melted or annealed with it, so an impurity that was there during growth may be bonded otherwise. Our plane-wave PAW DFT code relaxed each charge at fixed volume and spin, first in r²SCAN (500 eV) from distorted starts and from the neighbouring charges' structures, and then in HSE06 (450 eV) from the best of those, at Γ. Spin–orbit coupling and zero-point motion are left out. Charged cells have Kumagai and Oba's correction, and vertical levels that of Gake et al., both in our own code, with the film's dielectric constants from perturbation theory in r²SCAN, at Γ in one to three of its cells.", "known_error": "In our tests, mostly on vacancies, H and main-group guests in oxides and nitrides, a site's thermodynamic level in HSE06 moved by 0.05 eV in VASP at the same structures (root mean square), by 0.2 in a cell four times as large, and by 0.2 with 60% more starts, which moved a mean of six sites by 0.1. Most hardly moved, and a few by 1 eV or more. Those starts moved HSE06's vertical levels by 0.4 eV, and formation energies in both HSE06 and r²SCAN by 0.2, apart from two sites in Si₃N₄. Where we compared them, HSE06's gaps of such cells lay from about 1.5 eV under measured ones (SiO₂ and AlN) to about 1 over (Nb₂O₅), so whether a level near an edge is in a real film's gap isn't settled.", "check_against_measurements": "In HSE06, eleven vertical levels in amorphous oxides were 0.9 eV from measured absorption, photoemission and detrapping energies (root mean square), which misses our bar of 0.6, though an absorption also has the attraction that these leave out. The error in a change was 1.2 eV, against 2.1 for predicting none. HSE06's thermodynamic levels in two silicate glasses failed against redox potentials in melts: under 80% of pairs were in order, and changes were worse than predicting none. A melt compensates each charge and these cells don't, and the errors follow the defect's charge, by about 1 eV for each unit.", "definitions": "A level is the Fermi level at which two relaxed charges are equal in energy, whatever barrier lies between them. A vertical level keeps the atoms of its first charge, and has no attraction between electron and hole. Each method's edges are its own highest filled and lowest empty levels of the same cell with nothing added. They can be tail states, and they and the film's own traps can lie on the miscoordinated atoms that a fast quench leaves. U is the level at which a charge gains an electron less that at which it loses one. It is given only at sites where every carrier is on or beside the defect, and the spin on the B changes in both steps with no bond between anions made or broken, so its mean needn't be the difference of the mean levels. A carrier counts as spread if under about half of it lies in a sphere of 15 atoms' volume. So small a cell can't hold a shallow, hydrogen-like state. A state with no unpaired electron is spin-restricted. Each method has its own state of each charge, which is the lowest that it found, except that one with a spread carrier has to be 0.7 eV lower to count, and one with a carrier trapped elsewhere 0.5 eV. Charges that weren't tried can be lower, as the film itself can trap further carriers. A bond is any contact within 0.45 Å of the covalent radii's sum that no third atom bridges at over 80°. Formation energies have the Fermi level at the method's own valence edge, and exchange atoms with α-rhombohedral B and Si. They leave out what the glass itself gained, where undoing the defect shows a gain. If the B held all the change, its formal valence would be the charge plus 4. An atom's spin or share is that in its Voronoi cell.", "charges_tried": ["0", "−1"], "site": "4 of 6", "place_angstrom": [7.49, 10.5, 7.68], "bonds_of_the_Si_that_was_there_in_r2scan": "O at 1.60, O at 1.62, O at 1.62, O at 1.62 Å", "the_host_cells_atoms_by_number_of_bonds_in_r2scan": {"O": {"2": 33, "3": 35, "4": 4}, "Si": {"4": 17, "5": 1}, "Zr": {"6": 12, "7": 6}}, "structure_before_relaxing_made_from_the_r2scan_host": {"lattice_angstrom": [[10.846, 0.21, 0.172], [0.213, 11.21, -0.001], [0.174, 0.002, 11.579]], "positions_angstrom": {"O1": [8.57, 2.97, 5.72], "O2": [5.64, 5.41, 5.76], "O3": [2.3, 5.78, 4.35], "O4": [2.47, 7.05, 11.01], "O5": [10.62, 5.9, 10.34], "O6": [0.46, 8.0, 5.78], "O7": [3.17, 10.49, 6.96], "O8": [10.67, 8.79, 9.89], "O9": [7.76, 0.84, 7.7], "O10": [6.37, 3.26, 7.26], "O11": [8.54, 9.72, 11.1], "O12": [6.51, 10.5, 3.13], "O13": [4.88, 1.15, 6.89], "O14": [5.99, 8.44, 1.15], "O15": [8.59, 6.03, 6.88], "O16": [7.96, 0.76, 4.34], "O17": [9.35, 3.87, 8.25], "O18": [7.89, 5.31, 4.38], "O19": [8.63, 9.18, 2.43], "O20": [5.11, 4.96, 3.17], "O21": [10.16, 7.31, 1.25], "O22": [7.58, 3.14, 3.2], "O23": [6.12, 10.3, 8.49], "O24": [3.49, 7.21, 6.15], "O25": [8.72, 9.7, 8.37], "O26": [3.63, 1.15, 0.22], "O27": [5.93, 10.76, 11.04], "O28": [5.2, 2.65, 4.39], "O29": [7.35, 4.81, 9.73], "O30": [5.32, 3.8, 11.09], "O31": [1.43, 4.14, 6.66], "O32": [4.11, 11.25, 4.72], "O33": [5.93, 7.72, 7.25], "O34": [2.47, 8.64, 8.59], "O35": [10.5, 1.64, 6.96], "O36": [5.76, 6.27, 11.53], "O37": [3.07, 11.15, 2.49], "O38": [9.95, 3.52, 11.6], "O39": [9.89, 1.64, 9.59], "O40": [2.86, 3.35, 3.25], "O41": [3.73, 10.82, 9.44], "O42": [1.37, 2.34, 8.55], "O43": [0.93, -0.23, 8.57], "O44": [7.2, 9.99, 6.17], "O45": [10.65, 5.83, 5.38], "O46": [9.45, 0.94, 0.59], "O47": [3.59, 8.78, 3.79], "O48": [9.92, 4.56, 2.79], "O49": [2.41, 6.13, 8.23], "O50": [8.32, 7.53, 9.67], "O51": [2.47, 1.77, 6.2], "O52": [6.78, 0.91, 1.2], "O53": [3.73, 3.32, 7.87], "O54": [5.7, 1.97, 9.26], "O55": [10.0, 10.4, 5.1], "O56": [10.48, 0.89, 3.0], "O57": [1.19, 0.58, 0.6], "O58": [5.08, 2.56, 1.94], "O59": [4.05, 6.93, 2.04], "O60": [4.88, 8.51, 9.91], "O61": [4.96, 5.71, 9.15], "O62": [3.18, 9.71, 0.42], "O63": [10.66, 6.79, 7.75], "O64": [10.86, 9.95, 1.33], "O65": [8.8, 7.97, 5.36], "O66": [7.84, 5.43, 1.69], "O67": [6.12, 7.45, 3.95], "O68": [1.23, 4.86, 1.47], "O69": [7.8, 2.2, 10.7], "O70": [1.63, 10.22, 4.55], "O71": [11.0, 8.53, 3.45], "O72": [11.0, 3.1, 4.73], "Si73": [10.66, 0.35, 1.49], "Si74": [2.9, 11.24, 0.87], "Si75": [9.88, 7.08, 6.23], "Si76": [3.12, 10.29, 3.84], "Si77": [0.23, 1.2, 8.3], "Si78": [0.4, 9.18, 4.62], "Si79": [2.58, 10.24, 8.44], "Si80": [9.07, 8.97, 9.78], "Si81": [10.16, 8.69, 2.05], "Si82": [5.18, 10.12, 9.76], "Si83": [3.55, 0.56, 6.19], "Si84": [9.39, 2.11, 11.12], "Si85": [8.33, 4.58, 2.99], "Si86": [2.26, 2.92, 7.33], "Si87": [5.08, 2.43, 7.86], "Si88": [4.44, 3.47, 3.1], "Si89": [5.85, 5.13, 10.37], "Zr90": [9.0, 5.82, 9.06], "Zr91": [6.68, 3.81, 5.23], "Zr92": [5.59, 1.87, 11.45], "Zr93": [1.73, 6.25, 6.35], "Zr94": [6.93, 6.95, 5.8], "Zr95": [4.05, 6.89, 4.14], "Zr96": [7.11, 10.05, 0.98], "Zr97": [1.15, 4.36, 3.39], "Zr98": [10.35, 5.33, 0.81], "Zr99": [8.01, 9.9, 4.4], "Zr100": [7.82, 2.53, 8.68], "Zr101": [4.26, 7.27, 8.21], "Zr102": [1.16, 7.15, 9.56], "Zr103": [3.88, 7.88, 0.24], "Zr104": [9.87, 1.35, 4.86], "Zr105": [10.11, 4.05, 6.37], "Zr106": [6.4, 1.32, 3.09], "Zr107": [6.13, 6.57, 1.91], "B108": [7.49, 10.5, 7.68]}}, "gap_in_hse06_ev": 5.34, "gap_in_r2scan_ev": 4.04, "levels": [{"charges": "0/−1", "above_valence_edge_in_hse06_ev": 1.14, "below_conduction_edge_in_hse06_ev": 4.19, "above_valence_edge_in_r2scan_ev": 0.36, "notes_on_hse06": ["Here a carrier lies mainly on the film's atoms beyond the defect's first neighbours at charge 0, in a trap that the film has anyway or that the defect made."]}], "states_in_hse06": [{"charge": "0", "unpaired_electrons": 1, "carriers": "some trapped elsewhere in the film", "lowest_of_the_charges_tried_at_fermi_levels": "below 1.14 eV", "formation_energy_in_r2scan_ev": 3.75, "bonds_of_the_added_B": "O at 1.36, O at 1.36, O at 1.37 Å", "atoms_with_most_spin": [{"atom": "O33", "spin": 0.85, "from_the_added_atom_angstrom": 3.8, "bonds": "Zr at 2.08, Zr at 2.13 Å"}], "other_minima": [{"uncorrected_energy_over_this_in_hse06_ev": 0.59, "unpaired_electrons": 1, "carriers": "on or beside the defect"}, {"uncorrected_energy_over_this_in_hse06_ev": 0.75, "unpaired_electrons": 1, "carriers": "on or beside the defect"}], "unpaired_electrons_tried_in_either_method": [1], "starts": {"HSE06": 4, "r²SCAN": 12}, "largest_force_ev_per_angstrom": 0.026, "relaxed_positions_of_atoms_that_moved_over_0.15_angstrom": {"O4": [2.55, 7.03, 10.88], "O9": [7.73, 0.81, 7.85], "O11": [8.58, 9.56, 11.35], "O16": [7.83, 0.75, 4.55], "O20": [4.98, 4.93, 3.05], "O23": [6.42, 10.29, 8.49], "O25": [8.78, 10.07, 8.74], "O33": [6.14, 7.45, 7.42], "O37": [3.16, 11.05, 2.43], "O41": [3.88, 10.82, 9.27], "O44": [6.68, 9.05, 5.59], "O50": [8.39, 7.63, 9.57], "O56": [10.32, 0.9, 3.05], "O62": [3.09, 9.72, 0.28], "O65": [8.94, 7.94, 5.3], "O67": [6.05, 7.23, 3.73], "Si80": [9.13, 9.03, 9.94], "Si82": [5.32, 10.11, 9.66], "Zr94": [7.02, 7.04, 5.58], "Zr107": [6.03, 6.46, 1.82], "B108": [7.69, 10.78, 8.37]}}, {"charge": "−1", "unpaired_electrons": 0, "lowest_of_the_charges_tried_at_fermi_levels": "above 1.14 eV", "formation_energy_in_r2scan_ev": 4.12, "correction_included_in_hse06_ev": 0.18, "bonds_of_the_added_B": "O at 1.36, O at 1.36, O at 1.37 Å", "unpaired_electrons_tried_in_either_method": [0], "starts": {"HSE06": 2, "r²SCAN": 7}, "largest_force_ev_per_angstrom": 0.015, "relaxed_positions_of_atoms_that_moved_over_0.15_angstrom": {"O1": [8.5, 2.98, 5.87], "O2": [5.59, 5.47, 5.57], "O9": [7.68, 0.83, 7.87], "O11": [8.61, 9.57, 11.34], "O16": [7.83, 0.75, 4.56], "O20": [4.99, 4.88, 3.01], "O23": [6.42, 10.27, 8.51], "O25": [8.8, 10.11, 8.74], "O30": [5.43, 3.78, 11.21], "O33": [6.04, 7.36, 7.45], "O37": [3.3, 10.95, 2.43], "O41": [3.9, 10.78, 9.28], "O44": [6.66, 9.13, 5.54], "O47": [3.66, 8.69, 3.93], "O50": [8.39, 7.66, 9.55], "O56": [10.3, 0.93, 3.07], "O57": [1.21, 0.59, 0.84], "O58": [5.01, 2.42, 1.95], "O61": [4.82, 5.53, 9.2], "O62": [3.08, 9.68, 0.28], "O67": [6.1, 7.22, 3.76], "Si80": [9.14, 9.04, 9.92], "Si82": [5.32, 10.07, 9.68], "Zr94": [6.94, 7.13, 5.75], "Zr104": [9.75, 1.36, 4.98], "B108": [7.68, 10.8, 8.38]}}]}